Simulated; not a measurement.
{"formula": "Al", "space_group": "Fm-3m", "property": "dilute substitutional solute", "of": {"solute": "Ta"}, "method": {"name": "r²SCAN supercell, relaxed in a fixed cell and corrected for its strain", "program": "dft", "known_error": "In pure non-magnetic metals, plain r²SCAN missed 22 measured heats of solution by 0.13 eV on average and up to 0.5, 32 changes of volume by 0.6 Å³ and up to 3.8, with transition metals' the worst, and 18 bindings with a vacancy by 0.07 eV and up to 0.2, and all three heats at saturation were 0.3 to 0.7 eV too high."}, "notes": ["One atom of Ta took the place of one of Al in a supercell of 48 atoms that repeats every 9.8 Å, and the atoms were relaxed in the fixed cell.", "No site between the atoms was calculated. Each relaxation kept its starting symmetry, so a lower form with less would have been missed. Zero-point motion and the entropy of vibrations are left out."], "caution": "The crystal's structure or ground state is in some doubt; see the notes after the results.", "values": {"replaces": "Al", "heat_of_solution_from_its_element_eV": -0.75, "heat_of_solution_at_saturation_eV": 0.73, "change_of_volume_Å3_per_solute_atom": 1.6, "strongest_binding_with_a_neighbouring_vacancy_eV": -0.33}, "structure": {"cell": {"a": 3.993}, "sites": [["Al", "4a", 0, 0, 0]], "relaxed_in": "r²SCAN", "starting_structure": "a measured one from the Crystallography Open Database"}, "ground_state": {"method": "r²SCAN", "program": "dft", "energy_above_hull_meV_per_atom": 0, "magnetic_order": "none"}, "notes_on_the_results": {"notes": ["Its heat of solution is −0.75 eV, counted from bcc Ta (space group Im-3m), so dissolving it gives off heat. At saturation the heat is 0.73 eV, with a chemical potential, counted from the element at 0 K, of −1.48 eV for Ta, in equilibrium with solid TaAl₃ from the Materials Project. The higher that is, the less dissolves.", "Relaxing moves the nearest atoms: 12 Al by 0.01 Å inwards on average. By the cell's stress and the host's bulk modulus, each atom of Ta would swell the crystal by 1.6 Å³, or 10% of a mean atom's volume. The Ta has next to no moment.", "Its binding energy with a vacancy of Al at 2.82 Å is −0.33 eV, so they repel. There the Ta moves 0.05 Å away from the empty site. That is counted from the solute and the vacancy in cells of their own, with every cell corrected for its strain.", "The remaining notes are on the crystal's structure and ground state.", "Learned potentials relaxed some other structures of this formula and put them higher, and DFT didn't calculate them, so one may still be lower."]}, "run_times": {"this_property": ["Choice of a supercell: 5 s on 16 vCPUs (Intel Xeon).", "r²SCAN single point, 3 runs (1 atom, 10,080 k-points): 21 to 46 s each on 4 vCPUs (Intel Xeon), summing to 1.8 min.", "r²SCAN single point, 5 runs: from 18 s (48 atoms, 3×3×3 k-mesh, spin-polarised) to 82 s (47 atoms, 210 k-points) on 16 vCPUs, summing to 4.2 min.", "r²SCAN relaxation in a fixed cell, 6 runs (3×3×3 k-mesh): from 9 s (48 atoms, 4 steps) to 29 s (47 atoms, 5 steps) on 16 vCPUs, summing to 96 s.", "Together these used 1.7 vCPU-hours.", "Its runs, timed or not, include those on the perfect crystal, but not any shared ones behind its elements' energies and its competing phases."]}}